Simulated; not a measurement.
{"formula": "AgSnCl6", "space_group": "C2/m", "property": "band gap", "method": {"name": "HSE06, without phonons or spin–orbit coupling, but for the values that name the coupling", "program": "dft", "known_error": "We have no test on such magnets, and in our tests on 44 magnetic insulators of 3d metals HSE06 missed the measured gap by 0.7 eV on average."}, "notes": ["Whether the gap is direct is judged in the zone of the magnetic cell, which is twice as large as the crystal's primitive cell and folds its bands.", "That is with the moments along c, and is only an estimate, since a magnet's band edges may be other states in the two methods.", "The remaining notes are on the crystal's structure and ground state.", "r²SCAN+rVV10 can choose the wrong magnetic order, or give one to a crystal that really has none."], "structure": {"cell": {"a": 6.413, "b": 10.588, "c": 6.421, "beta": 111.76}, "sites": [["Ag", "2a", 0, 0, 0], ["Sn", "2d", 0, 0.5, 0.5], ["Cl", "4i", 0.2761, 0, 0.724], ["Cl", "8j", 0.247, 0.1614, 0.2473]], "relaxed_in": "r²SCAN+rVV10", "starting_structure": "a calculated one from the Alexandria database"}, "values": {"band_gap_eV": 1.6, "gap_type": "indirect", "least_direct_gap_eV": 1.68, "band_gap_with_spin_orbit_eV": 1.6, "sizes_of_the_largest_moments_within_atomic_spheres_μB": {"Ag": 0.41, "Cl": 0.12}}, "ground_state": {"method": "r²SCAN+rVV10", "program": "dft", "energy_above_hull_meV_per_atom": 2, "band_gap_eV": 0.62, "band_gap_with_spin_orbit_eV": 0.62, "magnetic_order": "antiferromagnetic"}, "notes_on_the_results": {"notes": ["Spin–orbit coupling doesn't change the gap in r²SCAN+rVV10 on this structure, and so is taken not to change HSE06's."]}, "run_times": {"this_property": ["HSE06 single point with band energies (16 atoms, 24 k-points, bands at 8 k-points, spin-polarised): 34 s on 16 vCPUs (AMD EPYC)."]}}